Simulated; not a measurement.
{"formula": "La2MgRh4Bi3", "space_group": "P-4m2", "property": "relaxed structure and formation energy", "method": {"name": "r²SCAN", "program": "dft", "known_error": "On compounds other than oxides and halides in our tests, it missed measured formation enthalpies by 0.06 eV per atom and volumes by 1.6% on average. Its competing phases and elements may have used any of our builds. Put on one zero, their energies agreed within 0.13 meV per atom in nine of ten, but about one magnetic run in fifty ended in another state."}, "notes": ["A learned potential took the relaxation's first steps, and DFT finished it. No distortion of lower symmetry was looked for, except any that an order of spins or orbitals brings, so the crystal may be unstable against one.", "The hull is built from a list of measured and predicted phases of these elements, in the same method. Most of those were relaxed by a learned potential and then loosely by DFT, which in a few left the potential's cell as it was.", "In our tests the cohesive energies of 22 transition metals missed by 0.4 eV per atom on average, and a compound carries its elements' errors in proportion.", "Without spin–orbit coupling, which lowers free atoms of Tl, Pb, Bi and Po, the cohesive energy is too high.", "The states at the Fermi level are averaged over about 0.1 eV.", "A label such as Rh1 counts that element's sites, in the structure's order.", "Our list of phases has no other structure of this formula, so none was compared."], "values": {"formation_energy_eV_per_atom": -0.619, "energy_above_hull_meV_per_atom": 74, "cohesive_energy_eV_per_atom": 4.44, "band_gap_eV": 0.0, "states_at_fermi_level_per_eV_per_atom": 0.53, "unenhanced_sommerfeld_coefficient_mJ_per_K2_per_mol_of_atoms": 1.25, "density_g_per_cm3": 9.88, "volume_Å3_per_atom": 22.54, "magnetic_order": "none", "formation_energy_with_spin_orbit_eV_per_atom": -0.578, "band_gap_with_spin_orbit_eV": 0.0, "states_at_fermi_level_with_spin_orbit_per_eV_per_atom": 0.54, "dimensions_of_bonding": 3, "is_polar": false, "nearest_neighbours_Å": {"Rh–Bi": 2.64, "Mg–Rh": 2.72, "La–Rh": 3.36}, "neighbours": {"La": "8 Rh (4 at 3.36 and 4 at 3.68 Å), 6 Bi (4 at 3.43 and 2 at 3.58 Å) and 2 Mg at 3.58 Å", "Mg": "4 Rh at 2.72 Å, 4 Bi at 3.13 Å and 4 La at 3.58 Å [distorted cuboctahedron]", "Rh1 and Rh2": "4 Bi at 2.69 Å, 4 Rh at 3.13 Å and 4 La at 3.68 Å", "Rh3": "3 Bi (1 at 2.64 and 2 at 2.72 Å), 2 Mg at 2.72 Å and 4 La at 3.36 Å", "Bi1": "4 Rh at 2.72 Å, 4 Mg at 3.13 Å and 4 La at 3.58 Å [distorted cuboctahedron]", "Bi2": "5 Rh (1 at 2.64 and 4 at 2.69 Å) and 4 La at 3.43 Å"}, "lowest_mixture_of_other_formulas": [{"formula": "La2Rh3Bi2", "space_group": "I2_13", "share_of_atoms": 0.467, "formation_energy_eV_per_atom": -0.778, "structure_is_from": "Alexandria"}, {"formula": "Mg3Rh4Bi", "space_group": "Im-3m", "share_of_atoms": 0.267, "formation_energy_eV_per_atom": -0.487, "structure_is_from": "our own calculations"}, {"formula": "LaBi", "space_group": "Fm-3m", "share_of_atoms": 0.133, "formation_energy_eV_per_atom": -1.312, "structure_is_from": "the Materials Project"}, {"formula": "RhBi", "space_group": "P6_3/mmc", "share_of_atoms": 0.133, "formation_energy_eV_per_atom": -0.192, "structure_is_from": "the Materials Project"}], "energy_above_that_mixture_meV_per_atom": 74}, "structure": {"cell": {"a": 4.428, "c": 11.494}, "sites": [["La", "2g", 0, 0.5, 0.2443], ["Mg", "1a", 0, 0, 0], ["Rh", "1c", 0.5, 0.5, 0.5], ["Rh", "1d", 0, 0, 0.5], ["Rh", "2g", 0, 0.5, 0.8625], ["Bi", "1b", 0.5, 0.5, 0], ["Bi", "2g", 0, 0.5, 0.6332]], "relaxed_in": "r²SCAN", "before_relaxation": {"source": "a calculated one from the Alexandria database", "space_group": "P-4m2", "cell": {"a": 4.511, "c": 11.3}, "sites": [["La", "2g", 0, 0.5, 0.2479], ["Mg", "1a", 0, 0, 0], ["Rh", "1c", 0.5, 0.5, 0.5], ["Rh", "1d", 0, 0, 0.5], ["Rh", "2g", 0, 0.5, 0.8668], ["Bi", "1b", 0.5, 0.5, 0], ["Bi", "2g", 0, 0.5, 0.6335]]}}, "notes_on_the_results": {"notes": ["The values with spin–orbit coupling rest on a further run, with no atom moved. All the others leave it out. In our tests on four compounds of Pb, formation energies lay 0.12 eV per atom below measured enthalpies on average without the coupling, and 0.03 below with it. The coupling's change in the states at the Fermi level is only rough, above all near a band's edge, since its tetrahedra aren't corrected for the bands' curvature.", "The formation energy is relative to double hcp La, hcp Mg, fcc Rh and rhombohedral Bi.", "No lower state came from starting with parallel or opposed spins."]}, "run_times": {"relaxation_and_ground_state": ["The learned potential PET-MAD, first guess at the structure, which DFT may not use (10 atoms): 28 s on 4 vCPUs (AMD EPYC).", "r²SCAN single point, 8 runs: from 14 s (10 atoms, 144 k-points, light settings) to 54 s (20 atoms, 72 k-points, spin-polarised, light settings) on 4 vCPUs (Intel Xeon), summing to 4.1 min.", "r²SCAN single point, 2 runs (20 atoms, 72 k-points, spin-polarised, light settings): 24 to 35 s each on 16 vCPUs.", "r²SCAN relaxation (10 atoms, 196 k-points, 6 steps): 14 s on 16 vCPUs (AMD EPYC).", "r²SCAN single point with band energies (10 atoms, 196 k-points, bands at 121 k-points): 13 s on 16 vCPUs (AMD EPYC).", "r²SCAN single point with density of states (10 atoms, 147 k-points, 1,176-point k-mesh for the density of states): 28 s on 16 vCPUs (Intel Xeon).", "r²SCAN+SOC single point with density of states (10 atoms, 147 k-points, 1,176-point k-mesh for the density of states): 29 s on 16 vCPUs (AMD EPYC).", "Together these used 56 vCPU-minutes."]}}